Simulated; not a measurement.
{"material": "amorphous SiO₂/largely crystalline HfO₂ with an oxide layer of 75% Yb and 25% Ti", "family": "dipole layers between amorphous silica and largely crystalline hafnia", "design": {"dopant": "Ti", "codopant": "Yb", "share": 75}, "added_cations_1e14_per_cm2": {"Ti": 1.81, "Yb": 5.44}, "method": "Learned potentials made this structure. NEP89 quenched the two films, and PET-MAD relaxed them, and then, with every mass set to 25 u, melted the middle of the stack at 5000 K, held it at 3200 K for 4.5 ps, cooled it to 1400 K in 9 ps and then to 100 K, and relaxed it. r²SCAN in VASP at 420 eV (PAW, Γ point, dipole correction) then relaxed it for up to 12 steps, towards 0.12 eV/Å. Atoms tagged 0 stayed where the potentials put them, and those tagged 2 moved as one body. A threshold shift is the vacuum step of a blank, which is the same stack with a layer of HfO₂, less this stack's. The learned potential is poor for open 4f shells, so it melted Lu in place of Yb, and only the DFT relaxation tells the two apart. There Yb is trivalent, with its 4f electrons held in the core, so their levels are left out of the gap. Our DFT code has no PAW file of Eu, Gd or Yb with 4f in the core, so VASP calculated these cells. The undoped ones are our DFT code's.", "check_against_measurements": "This method missed its check: for six elements, differences between mean shifts were 0.32 V off, where 0.25 was allowed and predicting no change gives 0.44. That supports a large change's direction, and not its size. The other quantities are unchecked. Measured with Ti alone, in other stacks: about +0.25 V for 1 nm of its oxide (Maeng et al., Applied Physics Letters 96, 082905, 2010). No measured shift was compared for Yb.", "limits": "There is no silicon channel, gate metal or fixed charge, and the layer was put at the interface by hand. The potentials have no explicit long-range electrostatics. PET-MAD's energies favour large dipoles more than r²SCAN's do, so it probably exaggerates differences between layers. The slab's free faces can set its gap. The melt's height is fixed by an assumed volume for each oxide, which the added thickness mostly repeats.", "note": "This is one small glass. Its step scatters from glass to glass by 0.6 to 1.2 V, depending on the layer, so only the mean of many is a prediction. A state's shares are of its weight inside VASP's PAW spheres, and another division would give other shares.", "zero_of_the_shifts": "The blank only adds HfO₂ to HfO₂, which should shift nothing, yet its vacuum step lies 0.26 ± 0.05 V from that of the stack with no layer, for an unknown cause. So the zero of these shifts is unsure by about that much, and those from the blank were mostly more negative than the measured ones. This layer's mean shift is negative from the blank and positive from the stack with no layer, so the calculation doesn't show which way it moves a threshold.", "threshold_shift_of_all_cells_V": {"mean": -0.137, "standard_error": 0.068, "cells": 126, "mean_from_the_stack_with_no_layer": 0.123}, "r2SCAN": {"vacuum_step_hafnia_less_silica_eV": -1.918, "slab_gap_eV": 3.443, "highest_filled_state_shares": {"O": 0.93, "Si": 0.01, "Hf": 0.03, "Ti": 0.0, "Yb": 0.02}, "lowest_empty_state_shares": {"O": 0.1, "Si": 0.0, "Hf": 0.05, "Ti": 0.81, "Yb": 0.05}, "threshold_shift_V": 0.329, "largest_force_left_eV_per_angstrom": 0.633, "dopants": {"Ti": {"effective_coordination_number": 4.41, "oxygen_bond_angstrom": 1.87, "share_of_its_oxygens_on_Si": 0.22, "share_of_its_oxygens_on_Hf": 0.56}, "Yb": {"effective_coordination_number": 5.58, "oxygen_bond_angstrom": 2.211, "share_of_its_oxygens_on_Si": 0.29, "share_of_its_oxygens_on_Hf": 0.75}}, "Si_O_Si_bridges": 45, "oxygens_on_one_Si": 7, "O_O_bonds": 0}, "structure_from_the_learned_potentials": {"cell_angstrom": [10.5, 10.5, 29.0], "elements": "O Si O O Si O O O O O O O Si Si O O Si Si O O Si O O O O O O Si Si O Si Si O Si Si Si O Si O O O Si Si O O O O O Si Si O O Si Si O O O O O O Si O O O O Si O O O O Si O O O O Hf O O Hf O O O O O O O Hf O O O O O O Hf O O O O Hf O O O Hf Hf O O Hf Hf O O O O O O O O Hf O Hf O Hf Hf O Hf O Hf O Hf O Hf Hf O Hf O O Hf O Hf Hf O O Hf O Hf Ti O O Yb O O Yb O Yb Ti O O O Yb O O O O Yb O Yb", "tags": "111010100010011100000100100111111011000101011111000100100001010010110010122222112211112221212122112212111122211111121222122221212111212122211211111111111111111111111", "positions_angstrom": [[2.304, 5.586, 9.999], [2.266, 6.737, 11.135], [10.374, 1.562, 10.499], [10.174, 3.996, 5.277], [6.294, 1.89, 11.776], [6.128, 1.006, 5.755], [5.759, 1.737, 10.242], [4.032, 7.667, 8.378], [0.287, 7.834, 7.593], [8.171, 8.088, 7.942], [5.672, 0.658, 12.578], [9.475, 1.37, 5.668], [5.433, 10.312, 6.649], [3.132, 4.273, 9.598], [9.806, 8.486, 10.006], [8.985, 10.151, 11.703], [9.619, 8.668, 8.343], [2.504, 10.096, 6.911], [2.319, 4.42, 5.655], [2.261, 8.677, 6.109], [0.765, 8.012, 6.048], [6.808, 7.023, 9.946], [1.303, 0.606, 6.538], [10.314, 9.224, 5.438], [8.414, 7.438, 11.96], [5.412, 8.695, 6.332], [7.575, 3.194, 5.579], [0.053, 7.642, 14.527], [4.401, 8.624, 12.031], [4.43, 4.407, 10.605], [6.894, 7.103, 11.542], [8.891, 1.038, 10.862], [10.228, 4.096, 9.853], [4.936, 7.294, 7.074], [5.084, 4.643, 12.093], [0.661, 2.99, 10.636], [6.409, 2.52, 7.881], [6.594, 1.3, 8.942], [6.242, 6.45, 7.521], [2.15, 2.998, 9.918], [8.523, 5.543, 8.501], [9.484, 8.621, 11.657], [10.264, 0.127, 6.322], [8.075, 0.917, 9.46], [0.758, 3.283, 12.19], [3.708, 7.148, 11.803], [6.403, 5.684, 12.156], [5.98, 8.269, 12.166], [9.132, 2.937, 5.985], [0.816, 5.0, 5.909], [6.099, 10.469, 8.132], [1.981, 8.039, 10.2], [6.217, 2.586, 6.256], [9.75, 4.507, 8.375], [1.249, 6.347, 12.283], [9.269, 3.171, 7.59], [0.504, 5.069, 7.507], [4.152, 6.164, 6.198], [0.719, 6.55, 5.345], [4.173, 9.352, 10.573], [3.755, 4.588, 6.428], [4.26, 5.091, 13.388], [2.544, 9.824, 8.503], [3.454, 4.271, 7.992], [10.355, 8.507, 13.127], [7.463, 6.754, 8.514], [5.772, 3.235, 12.455], [7.937, 1.975, 11.79], [3.888, 0.28, 6.508], [4.923, 3.544, 5.93], [3.234, 8.698, 9.406], [9.679, 10.195, 7.785], [1.118, 6.023, 17.728], [2.623, 2.463, 21.703], [10.398, 2.454, 21.898], [4.027, 7.704, 22.193], [2.656, 0.706, 23.654], [7.907, 0.706, 23.654], [10.278, 4.135, 18.256], [3.6, 9.458, 17.911], [10.391, 5.951, 21.902], [7.901, 4.205, 23.669], [3.669, 2.38, 18.051], [8.846, 0.719, 20.024], [1.211, 0.68, 19.839], [4.213, 7.356, 15.936], [9.274, 4.201, 22.193], [2.651, 4.203, 23.664], [0.217, 0.699, 23.713], [1.936, 4.556, 15.244], [2.615, 5.948, 21.706], [6.506, 4.414, 19.29], [7.865, 5.949, 21.708], [7.805, 5.996, 19.648], [7.874, 2.465, 21.708], [10.398, 9.449, 21.894], [6.275, 2.43, 17.648], [3.754, 7.761, 20.039], [1.365, 2.454, 23.285], [7.904, 7.702, 23.659], [1.245, 4.282, 19.747], [5.463, 7.709, 23.723], [2.664, 5.929, 16.268], [7.918, 2.586, 16.235], [7.328, 4.53, 15.36], [9.04, 4.279, 20.039], [4.027, 4.205, 22.193], [6.616, 2.457, 23.29], [5.144, 9.454, 21.901], [6.746, 1.741, 14.914], [0.903, 2.494, 18.02], [6.286, 9.562, 17.787], [9.116, 7.606, 20.053], [3.79, 4.134, 20.02], [3.722, 5.91, 18.184], [0.213, 7.702, 23.718], [4.821, 4.015, 18.147], [5.467, 0.705, 23.716], [9.279, 7.7, 22.19], [5.46, 4.205, 23.722], [7.49, 9.517, 19.595], [4.033, 0.707, 22.189], [2.652, 7.702, 23.66], [6.611, 5.954, 23.293], [5.148, 2.458, 21.9], [7.48, 2.448, 19.629], [5.141, 5.957, 21.907], [2.335, 9.491, 19.563], [2.622, 9.452, 21.705], [2.371, 5.973, 19.669], [10.334, 7.776, 18.277], [8.805, 2.608, 18.199], [1.364, 9.449, 23.285], [7.229, 6.988, 16.028], [7.874, 9.452, 21.706], [2.286, 2.401, 19.582], [0.21, 4.201, 23.719], [9.284, 0.701, 22.188], [6.614, 9.454, 23.287], [3.748, 0.636, 19.927], [9.828, 6.136, 14.416], [1.36, 5.949, 23.29], [6.341, 0.765, 19.634], [4.874, 0.647, 18.024], [5.657, 0.415, 14.398], [1.627, 7.543, 15.071], [6.569, 7.586, 19.506], [10.163, 0.698, 18.213], [8.88, 0.807, 16.346], [9.548, 4.06, 16.3], [7.934, 9.289, 16.184], [4.552, 4.712, 16.293], [3.244, 9.125, 15.386], [8.595, 5.759, 15.897], [6.544, 9.459, 14.69], [8.874, 9.265, 18.191], [9.772, 8.125, 15.905], [5.627, 5.804, 14.867], [1.219, 7.668, 19.766], [8.967, 6.026, 17.916], [4.418, 0.397, 15.908], [0.97, 9.403, 17.92], [4.925, 7.791, 18.145], [3.882, 9.316, 13.413], [0.843, 4.777, 13.528]]}, "structure_after_r2SCAN": {"cell_angstrom": [10.5, 10.5, 29.0], "elements": "O Si O O Si O O O O O O O Si Si O O Si Si O O Si O O O O O O Si Si O Si Si O Si Si Si O Si O O O Si Si O O O O O Si Si O O Si Si O O O O O O Si O O O O Si O O O O Si O O O O Hf O O Hf O O O O O O O Hf O O O O O O Hf O O O O Hf O O O Hf Hf O O Hf Hf O O O O O O O O Hf O Hf O Hf Hf O Hf O Hf O Hf O Hf Hf O Hf O O Hf O Hf Hf O O Hf O Hf Ti O O Yb O O Yb O Yb Ti O O O Yb O O O O Yb O Yb", "tags": "111010100010011100000100100111111011000101011111000100100001010010110010122222112211112221212122112212111122211111121222122221212111212122211211111111111111111111111", "positions_angstrom": [[2.27, 5.458, 10.168], [2.216, 6.688, 11.204], [10.404, 1.477, 10.356], [10.174, 3.996, 5.277], [6.388, 1.903, 11.724], [6.128, 1.006, 5.755], [5.793, 1.861, 10.209], [4.032, 7.667, 8.378], [0.287, 7.834, 7.593], [8.171, 8.088, 7.942], [5.887, 0.533, 12.324], [9.475, 1.37, 5.668], [5.433, 10.312, 6.649], [3.145, 4.227, 9.594], [9.813, 8.487, 9.967], [8.988, 10.163, 11.68], [9.619, 8.668, 8.343], [2.504, 10.096, 6.911], [2.319, 4.42, 5.655], [2.261, 8.677, 6.109], [0.765, 8.012, 6.048], [6.794, 6.94, 9.939], [1.303, 0.606, 6.538], [10.314, 9.224, 5.438], [8.419, 7.471, 11.936], [5.412, 8.695, 6.332], [7.575, 3.194, 5.579], [0.534, 7.254, 13.891], [4.385, 8.603, 11.997], [4.447, 4.381, 10.612], [6.923, 7.066, 11.509], [8.926, 1.034, 10.806], [10.266, 4.042, 9.829], [4.936, 7.294, 7.074], [5.09, 4.583, 12.094], [0.712, 2.882, 10.508], [6.409, 2.52, 7.881], [6.594, 1.3, 8.942], [6.242, 6.45, 7.521], [2.199, 2.91, 9.802], [8.523, 5.543, 8.501], [9.505, 8.642, 11.575], [10.264, 0.127, 6.322], [8.055, 0.87, 9.457], [0.874, 3.094, 12.065], [3.6, 7.171, 11.898], [6.453, 5.636, 12.173], [5.938, 8.171, 12.068], [9.132, 2.937, 5.985], [0.816, 5.0, 5.909], [6.099, 10.469, 8.132], [1.946, 7.924, 10.166], [6.217, 2.586, 6.256], [9.75, 4.507, 8.375], [1.237, 6.276, 12.434], [9.269, 3.171, 7.59], [0.504, 5.069, 7.507], [4.152, 6.164, 6.198], [0.719, 6.55, 5.345], [4.109, 9.313, 10.555], [3.755, 4.588, 6.428], [4.306, 5.138, 13.382], [2.544, 9.824, 8.503], [3.454, 4.271, 7.992], [10.553, 8.471, 12.831], [7.463, 6.754, 8.514], [5.792, 3.186, 12.484], [8.033, 2.068, 11.702], [3.888, 0.28, 6.508], [4.923, 3.544, 5.93], [3.181, 8.655, 9.388], [9.679, 10.195, 7.785], [1.715, 5.799, 17.162], [3.228, 2.248, 21.074], [11.002, 2.24, 21.268], [4.632, 7.489, 21.564], [3.26, 0.491, 23.024], [8.512, 0.492, 23.025], [10.952, 3.943, 17.611], [4.294, 9.19, 17.482], [10.996, 5.736, 21.273], [8.506, 3.991, 23.039], [4.297, 2.182, 17.513], [9.502, 0.546, 19.385], [1.839, 0.426, 19.142], [4.687, 7.229, 15.472], [9.879, 3.987, 21.564], [3.256, 3.988, 23.034], [0.821, 0.485, 23.083], [2.295, 4.073, 15.04], [3.219, 5.734, 21.076], [7.127, 4.257, 18.651], [8.469, 5.734, 21.078], [8.417, 5.812, 19.055], [8.479, 2.25, 21.078], [11.002, 9.235, 21.265], [6.883, 2.198, 17.154], [4.36, 7.481, 19.455], [1.97, 2.239, 22.656], [8.509, 7.487, 23.029], [1.858, 4.055, 19.123], [6.067, 7.494, 23.094], [3.289, 5.567, 15.553], [8.401, 2.353, 15.661], [7.791, 4.336, 14.956], [9.648, 4.04, 19.424], [4.632, 3.991, 21.563], [7.221, 2.242, 22.661], [5.748, 9.239, 21.272], [7.159, 1.362, 14.568], [1.524, 2.28, 17.396], [6.951, 9.406, 17.243], [9.753, 7.394, 19.421], [4.393, 3.949, 19.422], [4.3, 5.672, 17.55], [0.817, 7.488, 23.088], [5.424, 3.826, 17.585], [6.072, 0.491, 23.086], [9.884, 7.485, 21.561], [6.065, 3.991, 23.092], [8.15, 9.319, 18.989], [4.638, 0.492, 21.56], [3.257, 7.487, 23.031], [7.216, 5.74, 22.664], [5.753, 2.243, 21.271], [8.146, 2.264, 19.01], [5.745, 5.742, 21.277], [2.959, 9.245, 18.989], [3.226, 9.238, 21.075], [2.972, 5.79, 19.029], [10.957, 7.55, 17.57], [9.429, 2.434, 17.528], [1.968, 9.235, 22.656], [7.576, 6.764, 15.889], [8.478, 9.238, 21.076], [2.883, 2.194, 18.969], [0.814, 3.986, 23.09], [9.889, 0.487, 21.558], [7.219, 9.239, 22.658], [4.362, 0.441, 19.378], [9.948, 5.939, 13.922], [1.965, 5.735, 22.66], [7.001, 0.563, 19.125], [5.501, 0.449, 17.57], [5.97, 0.038, 14.096], [2.058, 7.195, 14.625], [7.213, 7.418, 18.974], [10.785, 0.511, 17.546], [9.472, 0.616, 15.715], [10.112, 3.867, 15.59], [8.551, 9.14, 15.584], [5.158, 4.478, 15.718], [3.457, 8.968, 15.382], [9.014, 5.594, 15.513], [6.914, 9.07, 14.32], [9.555, 9.092, 17.576], [10.275, 7.716, 15.428], [6.184, 5.81, 14.459], [1.832, 7.511, 19.094], [9.617, 5.754, 17.374], [4.848, 0.192, 15.61], [1.701, 9.159, 17.091], [5.63, 7.533, 17.537], [4.051, 9.392, 13.357], [0.834, 4.29, 13.646]]}, "run_times": ["melt and quench of 2 cells with the learned potential PET-MAD, 64 runs (165 atoms): 2,220 to 6,643 s each on 4 vCPUs (AMD EPYC, Intel Xeon).", "r²SCAN relaxation in VASP, 127 runs (165 atoms): 1,233 to 15,288 s each on 16 vCPUs (AMD EPYC, Intel Xeon).", "HSE06 single point in VASP, 4 runs (165 atoms): 1,239 to 1,842 s each on 16 vCPUs (AMD EPYC, Intel Xeon)."]}